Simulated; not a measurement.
{"formula": "Ba3ZnSb2O9", "space_group": "P6_3/mmc", "property": "spin–orbit splittings at the band edges", "method": {"name": "r²SCAN with spin–orbit coupling", "program": "dft", "known_error": "In our tests on 11 semiconductors with no atom heavier than tellurium, r²SCAN's split-off energies were typically 5% under the measured ones (in Carrier and Wei, arXiv:cond-mat/0403409), while its gaps are usually too narrow, and its spin splittings have had only one test against measurement (Sakano et al., arXiv:1205.3005)."}, "notes": ["The bands, and so the gap, were made self-consistent with spin–orbit coupling, with no atom moved.", "The crystal has an inversion, which with time reversal keeps every level twofold, so no band's spins are split.", "The remaining notes are on the crystal's structure and ground state.", "The gap in r²SCAN is typically 20 to 30% too narrow, by our tests."], "values": {"r²SCAN_gap_without_the_coupling_eV": 3.08, "r²SCAN_gap_with_the_coupling_eV": 3.09, "valence_top_at": "Γ", "conduction_bottom_at": "Γ", "valence_spin_splitting_meV": 0, "valence_spin_splitting_coefficient_α_eV_Å": 0, "conduction_spin_splitting_meV": 0, "conduction_spin_splitting_coefficient_α_eV_Å": 0}, "structure": {"cell": {"a": 5.865, "c": 14.493}, "sites": [["Ba", "2b", 0, 0, 0.25], ["Ba", "4f", "1/3", "2/3", 0.088], ["Zn", "2a", 0, 0, 0], ["Sb", "4f", "1/3", "2/3", 0.6516], ["O", "6h", 0.5185, 0.037, 0.25], ["O", "12k", 0.1693, 0.3386, 0.5841]], "relaxed_in": "r²SCAN", "starting_structure": "a measured one from the Crystallography Open Database"}, "ground_state": {"method": "r²SCAN", "program": "dft", "energy_above_hull_meV_per_atom": 0, "magnetic_order": "none"}, "notes_on_the_results": {"notes": ["Without the coupling, neither edge is a threefold level that lies clear of the other bands, so no split-off energy is given."]}, "run_times": {"this_property": ["r²SCAN+SOC single point with band energies (30 atoms, 32 k-points, with a search for the band edges over many further k-points): 26 s on 16 vCPUs (AMD EPYC)."]}}